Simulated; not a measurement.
{"layers_of": "cod", "formula": "C8H12", "series": "Only the coverage changes.", "abbreviations": {"cod": "1,5-cyclooctadiene, C8H12"}, "face": "η₂-CuAl(001)", "about": "Part of a network of reactions for the thermal atomic layer deposition of CuAl on itself. The slab was cut from the crystal at rev-vdW-DF2's lattice (a = 12.064, b = 4.085, c = 6.914 Å), and is 11.3 Å thick, with its lowest 70% of atoms held and Al and Cu outermost. That cell is monoclinic, with β = 124.9°. In rev-vdW-DF2 it had the lowest surface energy of 43 endings of 6 low-index faces that aren't polar, each in its smallest cell, at chemical potentials midway between those of the film's equilibria with its two neighbouring solids. In rev-vdW-DF2's tests of this slab with Cl, CO and an adatom, a finer k-mesh than the energies' moved an energy of adsorption by up to 0.02 eV (1.6%), a wider cell (where the site was the same) by 0.01 eV (1.1%), and more held layers by 0.05 eV (3.6%), where the percentages are of those energies' mean size. The film is taken to be this form of the crystal, though it may grow in another, or be amorphous.", "method": "Plane-wave PAW DFT in our DFT code. rev-vdW-DF2 made the structures and vibrations, from starts that learned potentials proposed, and r²SCAN+rVV10, optB88-vdW and RPBE are single points on those structures. optB88-vdW is close kin to rev-vdW-DF2, so their agreement shows little. RPBE has no dispersion, so it binds large fragments too weakly, to the slab and to each other. A star marks what is adsorbed. Energies are electronic, with no zero-point energy unless they say so. PET-MAD ran with D3 dispersion. The slab is Al60Cu55, with its lowest 80 atoms held, in a cell of 1.23 nm² by 30 Å, with a dipole correction. Its k-mesh is 2×2 shifted for structures and 3×3 shifted for energies, which are extrapolated from a Gaussian smearing of 0.2 eV. Each energy had a search for lower electronic states. rev-vdW-DF2's also tested for a magnet, and the other methods have spin only where it found one. Each layer is the lowest that was found with every copy whole and touching the slab, and with no atom of the slab over about 1.8 Å from its site. It has to repeat with the cell, so an order that doesn't fit is missed. Copies may not come within bonding distance, of about 1.25 single bonds, except by metal, Si or B atoms, or as bare P. Nothing here tests a layer against breaking up, or against a compound of the film. The cell holds only a few copies, and some counts can't pack evenly in it. So where the binding jumps, and by how much, depends on the cell as well as on the ligand. ", "known_errors": ["Against 9 binding energies of H, O and small molecules on Ru, Rh and Ir, derived from measurements, the mean absolute error was 0.33 eV (29% of the mean size) in rev-vdW-DF2, 0.49 (43%) in r²SCAN+rVV10, 0.33 (29%) in optB88-vdW and 0.29 (25%) in RPBE. In rev-vdW-DF2, all of them were too strong. RPBE's error is mostly that of NH₃ and two alkanes, which it binds too weakly or not at all. In rev-vdW-DF2, 7 differences between them of over 0.2 eV (0.61 on average) were 25% off, and 100% had the right sign. So rev-vdW-DF2 missed our pass mark (0.2 eV and 25%, with differences under 50% off and 85% right in sign). Trends between faces are barely tested. No measured case had a halogen, a precursor or a large ligand, or was on Mo or a compound.", "Against the 7 densest layers seen in vacuum on Ru and Rh, the mean absolute error was 0.10 of a layer (17% of the mean size) in rev-vdW-DF2, 0.14 (23%) in r²SCAN+rVV10, 0.10 (17%) in optB88-vdW and 0.08 (14%) in RPBE. Ours end where one more molecule binds by under 30 kT, partly at assumed temperatures, and Cl's and Br's were 56% and 31% too dense in rev-vdW-DF2, though slow sticking may limit the measured ones. Against 2 measured falls of binding with coverage on Ru, the mean absolute error was 0.18 eV (41% of the mean size) in rev-vdW-DF2, 0.15 (34%) in r²SCAN+rVV10, 0.18 (40%) in optB88-vdW and 0.07 (16%) in RPBE. So rev-vdW-DF2 met our pass mark (20% in the layers, and 0.2 eV and 50% in the falls). No measured case was of a large ligand, or on Mo or a compound.", "For 42 random fragments and faces, a search twice as long from another seed differed by 0.010 eV a copy on average over 216 counts (4% of their mean change with coverage), and 0.24 at worst, where no atom of the slab had moved by over 0.8 Å. Where one had, it was 0.037 eV a copy on average over 69 counts (11% of their mean change with coverage), and 0.23 at worst.", "In 54 random cases with no spin in the narrower cells, VASP's r²SCAN+rVV10 gave the changes in a copy's mean energy with coverage within 0.011 eV of this program's on average (2.4% of their mean size), and 0.05 eV at worst."], "search": "At each count the learned potential PET-MAD began 80 to 128 relaxations, of ordered and random arrangements and of changes to the lowest. Another learned potential also ranked the lowest, with short anneals. DFT relaxed up to 5 of each count, and a lower one may exist.", "reaction": "cod(g) → cod*", "how_to_read": "A further copy's energy is the mean for those added since the row before. Structures have z from the clean slab's highest atom, and leave out H. Distances between copies leave out H.", "clean_face_in_rev-vdW-DF2": {"sides_Å": [[11.86, 0.0], [-5.73, 10.39]], "repeats_of_its_smallest_cell": 5, "work_function_eV": 4.09, "highest_atoms_Å": "Cu -0.30 7.53 -1.24; Cu -3.82 9.61 -1.24; Cu 3.22 5.45 -1.24; Cu 6.74 3.37 -1.24; Cu 10.25 1.30 -1.24; Cu 7.70 0.99 -1.13; Cu 4.18 3.06 -1.13; Cu 5.49 9.30 -1.13; Cu -2.85 7.22 -1.13; Cu 0.66 5.14 -1.13; Al -1.62 9.31 -0.19; Al 0.59 1.00 -0.19; Al 1.90 7.24 -0.19; Al 5.42 5.16 -0.19; Al 8.94 3.08 -0.19; Cu 0.84 9.46 -0.05; Cu 3.05 1.15 -0.05; Cu 4.36 7.38 -0.05; Cu 7.88 5.30 -0.05; Cu -0.47 3.23 -0.05; Al 5.52 1.32 0.00; Al 2.00 3.39 0.00; Al 3.31 9.63 0.00; Al 6.83 7.55 0.00; Al -1.51 5.47 0.00"}, "layers": [{"copies": 1, "per_nm²": 0.8, "each_further_copy_eV": {"rev-vdW-DF2": -1.39, "r²SCAN+rVV10": -1.36, "optB88-vdW": -1.54, "RPBE": -0.27, "range": "1.27 eV, 111% of their mean size (0.18 eV without RPBE)", "signs": "agree"}, "in_rev-vdW-DF2": {"copies_by_their_bonds": {"C to 1 Al (×2)": 1}, "bonds_to_the_slab_Å": {"C–Al": "2.04 to 2.05"}, "mean_bader_charge_e": -1.31, "work_function_eV": 4.24, "largest_move_of_a_slab_atom_Å": 0.55, "structure_Å": "C 2.90 4.31 2.02; C 4.43 4.35 2.07; C 5.08 5.21 3.19; C 4.45 6.59 3.39; C 3.11 6.73 4.05; C 2.29 5.80 4.57; C 2.47 4.31 4.59; C 2.19 3.65 3.21"}}, {"copies": 2, "per_nm²": 1.6, "each_further_copy_eV": {"rev-vdW-DF2": -1.38, "r²SCAN+rVV10": -1.35, "optB88-vdW": -1.6, "RPBE": -0.01, "range": "1.59 eV, 147% of their mean size (0.25 eV without RPBE)", "signs": "too near zero to tell"}, "mean_of_all_copies_eV": {"rev-vdW-DF2": -1.38, "r²SCAN+rVV10": -1.35, "optB88-vdW": -1.57, "RPBE": -0.14}, "in_rev-vdW-DF2": {"copies_by_their_bonds": {"C to 1 Al (×2)": 2}, "bonds_to_the_slab_Å": {"C–Al": "2.03 to 2.05"}, "to_the_nearest_other_copy_Å": "3.82", "mean_bader_charge_e": -1.3, "work_function_eV": 4.37, "largest_move_of_a_slab_atom_Å": 0.55, "structure_Å": "C 4.99 3.90 1.99; C 5.67 2.53 2.07; C 5.19 1.57 3.18; C 3.67 1.49 3.36; C 2.93 2.62 4.02; C 3.37 3.77 4.55; C 4.77 4.32 4.56; C 5.23 4.85 3.17; C -0.55 6.25 2.05; C 0.99 6.30 2.04; C 1.69 7.07 3.18; C 1.02 8.39 3.58; C -0.23 8.35 4.42; C -0.96 7.32 4.87; C -0.77 5.85 4.62; C -1.18 5.42 3.18"}}, {"copies": 3, "per_nm²": 2.4, "each_further_copy_eV": {"rev-vdW-DF2": -1.19, "r²SCAN+rVV10": -1.1, "optB88-vdW": -1.47, "RPBE": 0.22, "range": "1.69 eV, 170% of their mean size (0.37 eV without RPBE)", "signs": "differ, but only by RPBE's"}, "mean_of_all_copies_eV": {"rev-vdW-DF2": -1.32, "r²SCAN+rVV10": -1.27, "optB88-vdW": -1.53, "RPBE": -0.02}, "in_rev-vdW-DF2": {"copies_by_their_bonds": {"C to 1 Al (×2)": 3}, "bonds_to_the_slab_Å": {"C–Al": "2.02 to 2.07"}, "to_the_nearest_other_copy_Å": "3.54 to 3.82", "mean_bader_charge_e": -1.28, "work_function_eV": 4.53, "largest_move_of_a_slab_atom_Å": 0.75, "structure_Å": "C 5.14 3.89 2.02; C 5.84 2.53 2.04; C 5.48 1.56 3.20; C 4.01 1.55 3.60; C 3.46 2.68 4.42; C 4.03 3.82 4.86; C 5.41 4.35 4.57; C 5.56 4.87 3.12; C -0.76 6.17 2.03; C 0.77 6.11 2.13; C 1.39 6.70 3.42; C 0.81 8.06 3.85; C -0.53 8.14 4.52; C -1.41 7.19 4.85; C -1.33 5.71 4.55; C -1.59 5.39 3.06; C 9.57 0.37 5.03; C 10.21 1.54 4.92; C 11.63 1.70 4.43; C 11.84 1.73 2.90; C 11.57 0.43 2.11; C 10.10 -0.01 2.11; C 9.80 -1.18 3.06; C 10.14 -0.93 4.56"}}, {"copies": 4, "per_nm²": 3.2, "mean_of_all_copies_eV": {"rev-vdW-DF2": -1.02, "r²SCAN+rVV10": -1.04, "optB88-vdW": -1.22, "RPBE": 0.54}, "in_rev-vdW-DF2": {"copies_by_their_bonds": {"C to 1 Al (×2)": 3, "C to 1 Cu (×2)": 1}, "bonds_to_the_slab_Å": {"C–Al": "2.02 to 2.05", "C–Cu": "2.19 to 2.21"}, "to_the_nearest_other_copy_Å": "3.50 to 3.59", "mean_bader_charge_e": -1.0, "work_function_eV": 4.15, "largest_move_of_a_slab_atom_Å": 1.03, "structure_Å": "C 0.09 1.94 5.01; C 0.12 3.27 4.91; C 1.22 4.06 4.24; C 1.15 4.11 2.70; C 1.52 2.84 1.93; C 0.48 1.70 1.92; C 0.67 0.58 2.97; C 1.09 1.02 4.39; C -1.45 6.85 2.24; C -2.09 8.24 2.10; C -1.93 9.23 3.28; C -0.64 9.13 4.11; C -0.47 8.00 5.08; C -1.20 6.90 5.32; C -2.45 6.46 4.60; C -2.19 5.89 3.19; C 4.67 6.70 5.30; C 3.41 7.16 5.22; C 2.96 8.33 4.41; C 2.54 7.90 2.98; C 3.68 7.09 2.40; C 4.96 7.64 2.39; C 6.08 6.96 3.13; C 5.89 7.31 4.65; C 6.71 3.51 4.99; C 7.87 2.85 5.14; C 8.13 1.48 4.61; C 8.67 1.53 3.16; C 7.78 2.32 2.19; C 6.31 1.89 2.16; C 5.35 2.86 2.86; C 5.45 2.94 4.40"}}, {"copies": 5, "per_nm²": 4.1, "mean_of_all_copies_eV": {"rev-vdW-DF2": -0.27, "r²SCAN+rVV10": -0.34, "optB88-vdW": -0.46, "RPBE": 1.77}, "in_rev-vdW-DF2": {"copies_by_their_bonds": {"C to 1 Al (×2)": 3, "C to 1 Al; C to 1 Cu": 1, "C to 1 Al; C to 1 Al and 1 Cu": 1}, "bonds_to_the_slab_Å": {"C–Al": "2.02 to 2.49", "C–Cu": "2.15 to 2.17"}, "to_the_nearest_other_copy_Å": "3.19 to 3.22", "mean_bader_charge_e": -1.08, "work_function_eV": 4.25, "largest_move_of_a_slab_atom_Å": 0.65, "structure_Å": "C -0.19 6.85 5.54; C 1.14 6.74 5.41; C 1.78 5.73 4.52; C 2.08 6.11 3.05; C 0.93 6.63 2.17; C -0.39 5.86 2.21; C -1.42 6.29 3.27; C -1.19 6.03 4.79; C 0.58 1.54 1.93; C 1.54 2.74 1.84; C 2.83 2.50 2.58; C 2.73 2.44 4.12; C 1.77 1.56 4.88; C 0.43 1.61 4.92; C -0.42 2.49 4.07; C -0.69 1.99 2.62; C 6.91 4.47 5.44; C 8.01 3.86 4.99; C 7.95 2.87 3.87; C 8.25 3.48 2.49; C 7.28 4.57 2.06; C 5.81 4.27 2.28; C 5.13 4.76 3.57; C 5.53 4.16 4.93; C 4.84 0.17 5.31; C 6.15 0.34 5.09; C 6.90 -0.46 4.07; C 6.90 0.09 2.62; C 5.54 0.54 2.11; C 4.56 -0.66 2.10; C 3.49 -0.67 3.19; C 4.01 -0.89 4.63; C 5.52 7.93 5.48; C 4.45 8.59 5.01; C 4.56 9.61 3.93; C 4.20 9.07 2.53; C 5.11 7.94 2.08; C 6.59 8.17 2.33; C 7.18 7.51 3.58; C 6.91 8.16 4.96"}}], "denser_layers": "With 6 copies PET-MAD's relaxations left no such layer: two copies came within bonding distance (24 starts); a copy rose out of contact with the slab (8 starts). DFT didn't try that count. Beyond 4 in the cell further copies are unbound against cod(g) in every method, so those rows are forced packings. A real layer may saturate well before that, or take up more by rebuilding the face further.", "whether_the_methods_agree_on_further_copies": {"margin_eV": 0.05, "on_each_member's_sign": {"agree": 1, "disagree": 1, "too_close_to_tell": 1}, "on_each_pair's_order": {"agree": 2, "disagree": 1}}, "doubts": ["Some of these results are doubtful; see the notes after them."], "notes_on_the_results": {"doubts": ["With 4 in the cell, atoms of the slab move by up to 1.0 Å, which the listed structures don't show. So those energies include a lifting of atoms or a rebuilding of the face, which wasn't searched for itself. They can lie several eV a cell above the lowest, so no further copy's energy is listed between such a row and the next."]}, "run_times": ["a search for a fragment's layers with the learned potential PET-MAD (255 atoms): 7,519 s on 16 vCPUs (AMD EPYC).", "anneals by molecular dynamics, and relaxations with a learned potential, and not DFT, 5 runs (135 to 215 atoms): 86 to 149 s each on one shared H100.", "relaxations with a learned potential, and not DFT, 5 runs (135 to 215 atoms): 2 to 3 s each on one shared H100.", "rev-vdW-DF2 relaxation of a slab in our DFT code, 23 runs (115 to 215 atoms): 53 to 1,148 s each on 16 vCPUs (AMD EPYC, Intel Xeon).", "rev-vdW-DF2 single point on a slab in our DFT code, with a search for lower electronic states, 6 runs (115 to 195 atoms): 36 to 1,392 s each on 16 vCPUs (AMD EPYC, Intel Xeon).", "r²SCAN+rVV10 single point on a slab in our DFT code, with a search for lower electronic states, 5 runs (115 to 195 atoms): 228 to 518 s each on 16 vCPUs (AMD EPYC, Intel Xeon).", "optB88-vdW single point on a slab in our DFT code, with a search for lower electronic states, 5 runs (115 to 195 atoms): 80 to 279 s each on 16 vCPUs (AMD EPYC, Intel Xeon).", "RPBE single point on a slab in our DFT code, with a search for lower electronic states, 5 runs (115 to 195 atoms): 76 to 97 s each on 16 vCPUs (AMD EPYC, Intel Xeon).", "rev-vdW-DF2 single point on a slab in our DFT code, with a search for lower electronic states (215 atoms): 394 s on 32 vCPUs (AMD EPYC).", "r²SCAN+rVV10 single point on a slab in our DFT code, with a search for lower electronic states (215 atoms): 323 s on 32 vCPUs (Intel Xeon).", "optB88-vdW single point on a slab in our DFT code, with a search for lower electronic states (215 atoms): 46 s on 32 vCPUs (AMD EPYC).", "RPBE single point on a slab in our DFT code, with a search for lower electronic states (215 atoms): 43 s on 32 vCPUs (AMD EPYC)."]}